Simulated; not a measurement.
{"series": "Ru(0001) | about 15 O atoms per nm² | another conductor", "what_changes": "that conductor, and with it the match of the lattices", "about": "These values are gathered from the members' own records, and the series may have further members that aren't given here. A pair of members is compared in the methods that have both. The methods disagree on it if two put it in opposite orders, each by more than any stated margin, and it's otherwise too close to tell if one is within that margin. Signs are counted likewise. A percentage is null where the mean size is within the margin. Agreement between methods doesn't show that they're right.", "quantities": [{"quantity": "the specific resistance at 300 K, in fΩ m²", "methods_and_checks": [{"for": ["Cu(111)", "Mo(110)", "NiAl(110)", "Rh(111)", "Ru(0001)", "RuAl(110)"], "about": "Landauer transmission at zero bias between perfect leads, by plane-wave DFT, with every method on one structure. The value is 1/G − (1/G₁ + 1/G₂)/2, where G₁ and G₂ are the ballistic conductances of the two leads alone. A join with foreign atoms is in the lowest form that was found with the conductors' faces free to rearrange, and not as a process would leave it. Leads of one conductor are aligned or twinned, so their clean join has no ordinary grain boundary and little or no resistance, whereas two conductors' has its own. Its values can differ twofold between nearly tied forms, or between repeats. This method missed its lab check. On sharp joins of 27 pairs of elemental metals, the main method differed from the resistances measured in cold, mostly sputtered multilayers by a factor of 1.8 on average, with 16 too high, and several off by over threefold. A magnet counted by a quarter of the sum of its two spins' resistances. Without the 4 pairs that mix most in those samples the mean factor was 1.6. Where two pairs' measurements differ by over 75%, it ordered them rightly 83% of the time. Through a layer of h-BN it was many orders of magnitude under the one measurement, whose transferred sheet may not have been in clean contact. We found no usable measurement for a conducting liner, a residue or a compound's join."}, {"for": ["Co(0001)"], "about": "Landauer transmission at zero bias between perfect leads, by plane-wave DFT, with every method on one structure. The value is 1/G − (1/G₁ + 1/G₂)/2, where G₁ and G₂ are the ballistic conductances of the two leads alone. In a magnet each spin's resistance is found alone, and the two are combined in parallel. A join with foreign atoms is in the lowest form that was found with the conductors' faces free to rearrange, and not as a process would leave it. Leads of one conductor are aligned or twinned, so their clean join has no ordinary grain boundary and little or no resistance, whereas two conductors' has its own. Its values can differ twofold between nearly tied forms, or between repeats. This method missed its lab check. On sharp joins of 27 pairs of elemental metals, the main method differed from the resistances measured in cold, mostly sputtered multilayers by a factor of 1.8 on average, with 16 too high, and several off by over threefold. A magnet counted by a quarter of the sum of its two spins' resistances. Without the 4 pairs that mix most in those samples the mean factor was 1.6. Where two pairs' measurements differ by over 75%, it ordered them rightly 83% of the time. Through a layer of h-BN it was many orders of magnitude under the one measurement, whose transferred sheet may not have been in clean contact. We found no usable measurement for a conducting liner, a residue or a compound's join."}], "members": [{"member": "Cu(111)", "note": "It has 14.9 per nm². 13:12 cells of Cu:Ru, with their closest rows 16° apart and strains of up to 1.4%. From the bottom up, the repeat's layers of atoms around the O are 13 Cu / 13 Cu / 3 O / 8 O / 12 Ru / 12 Ru, with 2.0, 1.2, 0.9, 1.3 and 2.2 Å between their mean heights. One plane there is crossed by no bond of under 3.04 Å between the leads' atoms. Other forms, in r²SCAN: 1.98 (0.03 J/m² higher) and 2.16 (0.03 J/m² higher).", "r²SCAN": 3.38, "PBEsol": 2.91, "LAK": 3.77}, {"member": "Co(0001)"}, {"member": "Mo(110)", "note": "It has 15.5 per nm². 14:15 cells of Mo:Ru, with their closest rows 11° apart and strains of up to 1.4%. From the bottom up, the repeat's layers of atoms around the O are 14 Mo / 14 Mo / 15 O / 15 Mo / 15 Ru, with 2.2, 1.9, 1.4 and 2.2 Å between their mean heights. One plane there is crossed by no bond of under 3.1 Å between the leads' atoms. Other forms, in r²SCAN: 3.61 (0.08 J/m² higher) and 3.24 (0.15 J/m² higher).", "r²SCAN": 4.3, "PBEsol": 3.61, "LAK": 4.97}, {"member": "NiAl(110)", "note": "It has 14.7 per nm². 13:7 cells of Ru:NiAl, with their closest rows 0° apart and strains of up to 1.1%. From the bottom up, the repeat's layers of atoms around the O are 13 Ru / 13 Ru / 6 O + 5 Al + 5 Ni / 6 O + 5 Al + 5 Ni (over 1.7 Å) / 7 Al + 7 Ni (over 1.1 Å) / 7 Al + 7 Ni, with 2.1, 2.2, 1.9, 2.1 and 2.0 Å between their mean heights. The plane there that the fewest bonds between the leads' atoms cross has 54% as many as in the lower crystal, counting a bond as fading from 2.72 to 3.03 Å. r²SCAN's resistance is with spin, and with moments of up to 0.7 μB at or near the join. Without spin the same structure has 2.76 fΩ m² (within 1%). PBEsol and LDA lost those moments, which may be an artefact of r²SCAN, so the value without spin is the one to compare across methods. In PBEsol and LDA: some or all of the moments that the run started with faded. The largest moment between the leads is 0.7 μB in r²SCAN, 0.0 μB in PBEsol and 0.0 μB in LDA. Other forms, in r²SCAN: 2.66 (0.02 J/m² higher) and 2.8 (0.04 J/m² higher).", "r²SCAN": 2.78, "PBEsol": 2.71, "LDA": 2.7}, {"member": "Rh(111)", "note": "It has 15.9 per nm². 9:9 cells of Ru:Rh, with their closest rows 0° apart and strains of up to 0.3%. From the bottom up, the repeat's layers of atoms around the O are 9 Ru / 9 Ru / 9 O / 9 Rh, with 2.2, 1.3 and 2.1 Å between their mean heights. One plane there is crossed by no bond of under 3.09 Å between the leads' atoms. Other forms, in r²SCAN: 0.612 (0.04 J/m² higher) and 0.97 (0.11 J/m² higher).", "r²SCAN": 0.804, "PBEsol": 0.707, "LAK": 0.964}, {"member": "Ru(0001)", "note": "It has 15.8 per nm². From the bottom up, the repeat's layers of atoms around the O are 9 Ru / 9 Ru / 9 O / 9 Ru / 9 Ru, with 2.1, 2.0, 1.4 and 2.2 Å between their mean heights. One plane there is crossed by no bond of under 3.04 Å between the leads' atoms. Other forms, in r²SCAN: 0.76 (0.09 J/m² higher).", "r²SCAN": 0.733, "PBEsol": 0.644, "LAK": 0.835}, {"member": "RuAl(110)", "note": "It has 14.3 per nm². 15:8 cells of Ru:RuAl, with their closest rows 0° apart and strains of up to 2.0%. From the bottom up, the repeat's layers of atoms around the O are 15 Ru / 15 Ru / 7 O + 6 Ru + 2 Al (over 0.6 Å) / 7 Al / 7 O + 6 Ru + 2 Al / 8 Al + 8 Ru / 8 Al + 8 Ru, with 2.1, 2.1, 1.0, 1.1, 2.1 and 2.2 Å between their mean heights. The plane there that the fewest bonds between the leads' atoms cross has 49% as many as in the lower crystal, counting a bond as fading from 2.72 to 3.04 Å. r²SCAN's resistance is with spin, and with moments of up to 0.7 μB at or near the join. Without spin the same structure has 2.37 fΩ m² (within 1%). PBEsol and LDA lost those moments, which may be an artefact of r²SCAN, so the value without spin is the one to compare across methods. In r²SCAN, PBEsol and LDA: a crystal's potential in the slab strays from its bulk's by over 0.15 eV somewhere, so the slab may be too short. In PBEsol and LDA: some or all of the moments that the run started with faded. The largest moment between the leads is 0.7 μB in r²SCAN, 0.0 μB in PBEsol and 0.0 μB in LDA. Other forms, in r²SCAN: 2.34 (0.01 J/m² higher) and 2.26 (0.03 J/m² higher).", "r²SCAN": 2.39, "PBEsol": 2.26, "LDA": 2.24}]}, {"quantity": "the least work of separation that was found, with the foreign atoms free to take either face, in J/m²", "methods_and_checks": ["Plane-wave DFT, at 0 K, with the other methods as single points. A join with foreign atoms is in the lowest form that was found with the conductors' faces free to rearrange, and not as a process would leave it. Leads of one conductor are aligned or twinned, so their clean join has no ordinary grain boundary and little or no resistance, whereas two conductors' has its own. Its values can differ twofold between nearly tied forms, or between repeats. The work of separation is the least that was found for a cut at the join, with the foreign atoms free to take any place on either face, so a fast crack may need more. The leads' atoms only relax after each such move, though that can rebuild a face. None comes from or goes to the bulk on parting, so the faces keep any vacancies of the join. Works of adhesion missed our lab check, on 12 similar pairs, nearly all with Cu. Clean cells at 0 K differed from the measurements, most of which were made hot, by 99% of their size on average (10 too high)."], "members": [{"member": "Cu(111)", "note": "It has 14.9 per nm². 13:12 cells of Cu:Ru, with their closest rows 16° apart and strains of up to 1.4%. From the bottom up, the repeat's layers of atoms around the O are 13 Cu / 13 Cu / 3 O / 8 O / 12 Ru / 12 Ru, with 2.0, 1.2, 0.9, 1.3 and 2.2 Å between their mean heights. One plane there is crossed by no bond of under 3.04 Å between the leads' atoms. A small or negative work, as in RPBE, is unsure, since these methods have no long-range dispersion and only r²SCAN relaxed the gap.", "r²SCAN": 0.93, "PBEsol": 0.8, "RPBE": 0.1}, {"member": "Co(0001)"}, {"member": "Mo(110)", "note": "It has 15.5 per nm². 14:15 cells of Mo:Ru, with their closest rows 11° apart and strains of up to 1.4%. From the bottom up, the repeat's layers of atoms around the O are 14 Mo / 14 Mo / 15 O / 15 Mo / 15 Ru, with 2.2, 1.9, 1.4 and 2.2 Å between their mean heights. One plane there is crossed by no bond of under 3.1 Å between the leads' atoms.", "r²SCAN": 1.76, "PBEsol": 1.69, "RPBE": 0.71}, {"member": "NiAl(110)", "note": "It has 14.7 per nm². 13:7 cells of Ru:NiAl, with their closest rows 0° apart and strains of up to 1.1%. From the bottom up, the repeat's layers of atoms around the O are 13 Ru / 13 Ru / 6 O + 5 Al + 5 Ni / 6 O + 5 Al + 5 Ni (over 1.7 Å) / 7 Al + 7 Ni (over 1.1 Å) / 7 Al + 7 Ni, with 2.1, 2.2, 1.9, 2.1 and 2.0 Å between their mean heights. The plane there that the fewest bonds between the leads' atoms cross has 54% as many as in the lower crystal, counting a bond as fading from 2.72 to 3.03 Å. On parting, 3 Al of the leads moved by over 1 Å (up to 2.5), and the work includes whatever that rebuilding gains.", "r²SCAN": 2.22, "PBEsol": 2.39, "RPBE": 1.48}, {"member": "Rh(111)", "note": "It has 15.9 per nm². 9:9 cells of Ru:Rh, with their closest rows 0° apart and strains of up to 0.3%. From the bottom up, the repeat's layers of atoms around the O are 9 Ru / 9 Ru / 9 O / 9 Rh, with 2.2, 1.3 and 2.1 Å between their mean heights. One plane there is crossed by no bond of under 3.09 Å between the leads' atoms.", "r²SCAN": 1.31, "PBEsol": 1.24, "RPBE": 0.34}, {"member": "Ru(0001)", "note": "It has 15.8 per nm². From the bottom up, the repeat's layers of atoms around the O are 9 Ru / 9 Ru / 9 O / 9 Ru / 9 Ru, with 2.1, 2.0, 1.4 and 2.2 Å between their mean heights. One plane there is crossed by no bond of under 3.04 Å between the leads' atoms. A small or negative work, as in RPBE, is unsure, since these methods have no long-range dispersion and only r²SCAN relaxed the gap.", "r²SCAN": 1.09, "PBEsol": 1.01, "RPBE": 0.1}, {"member": "RuAl(110)", "note": "It has 14.3 per nm². 15:8 cells of Ru:RuAl, with their closest rows 0° apart and strains of up to 2.0%. From the bottom up, the repeat's layers of atoms around the O are 15 Ru / 15 Ru / 7 O + 6 Ru + 2 Al (over 0.6 Å) / 7 Al / 7 O + 6 Ru + 2 Al / 8 Al + 8 Ru / 8 Al + 8 Ru, with 2.1, 2.1, 1.0, 1.1, 2.1 and 2.2 Å between their mean heights. The plane there that the fewest bonds between the leads' atoms cross has 49% as many as in the lower crystal, counting a bond as fading from 2.72 to 3.04 Å.", "r²SCAN": 2.99, "PBEsol": 3.11, "RPBE": 2.25}]}]}